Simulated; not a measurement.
{"formula": "Ca5Sn2As6", "space_group": "Pbam", "property": "point defect", "of": {"defect": "Sn vacancy"}, "method": {"name": "r²SCAN+rVV10 supercell at one k-point, searched from several starting structures in PBEsol, corrected for its size, and set against HSE06's band edges", "program": "VASP 6.6.1, with our DFT code for the band edges and the permittivity, and pydefect 0.10.1 for the correction"}, "notes": ["Charges from +2 to −4 were calculated, in a supercell of 78 atoms whose images lie 11.8 Å apart. There, at one mean-value k-point, away from Γ, VASP relaxed 52 defect structures with PBEsol, and then, with r²SCAN+rVV10, the best at each charge that the defect held. A relaxation stops, often at its first step in the second functional, once it is predicted to gain under 4 meV more in the first or 8 meV in the second, and that gain is counted. One that runs out of steps may have up to 50 meV left. The size correction (after Kumagai and Oba) uses a static permittivity of 18 to 21 by axis."], "caution": "Some of these results are doubtful; see the notes after them.", "structure": {"cell": {"a": 11.806, "b": 13.577, "c": 4.124}, "sites": [["Ca", "2a", 0, 0, 0], ["Ca", "4g", 0.1234, 0.2396, 0], ["Ca", "4g", 0.128, 0.5656, 0], ["Sn", "4h", 0.2141, 0.8927, 0.5], ["As", "4g", 0.1259, 0.7982, 0], ["As", "4h", 0.0674, 0.3877, 0.5], ["As", "4h", 0.1693, 0.0808, 0.5]], "relaxed_in": "r²SCAN+rVV10", "starting_structure": "a calculated one from the Materials Project"}, "values": {"host_band_gap_eV": 0.8, "stable_charges": [2, 0, -2], "transition_levels": [{"charges": "+2/0", "above_valence_band_eV": 0.34, "below_conduction_band_eV": 0.46}, {"charges": "0/-2", "above_valence_band_eV": 0.6, "below_conduction_band_eV": 0.2}], "formation_energy_with_fermi_level_at_valence_band_top_eV": {"+2": 0.76, "+1": 1.24, "0": 1.45, "-1": 2.42, "-2": 2.65, "-3": 3.48, "-4": 4.36}, "formation_energy_with_fermi_level_in_mid_gap_eV": 1.45, "growth_for_these_energies": {"favours_the_defect": "most", "chemical_potentials_from_elements_at_0_K_eV": {"Sn": -0.35}, "in_equilibrium_with": ["solid CaAs from the Materials Project", "solid Ca₂As₃ from the Materials Project"]}, "opposite_growth": {"chemical_potentials_from_elements_at_0_K_eV": {"Sn": 0.0}, "in_equilibrium_with": ["elemental Sn"], "adds_to_formation_energy_eV": 0.35}, "capture_of_a_carrier": {"charge_before": 1, "captures": "hole", "zero_phonon_line_eV": 0.48, "relaxation_energy_eV": 0.2, "mean_phonon_energy_meV": 21, "huang_rhys_factor": 9.6, "classical_barrier_to_nonradiative_capture_eV": 0.09, "emission_peak_if_radiative_eV": 0.27, "emission_width_at_300_K_eV": 0.25}}, "ground_state": {"method": "r²SCAN+rVV10", "program": "our DFT code", "energy_above_hull_meV_per_atom": 0, "magnetic_order": "none"}, "notes_on_the_results": {"notes": ["Aligned by the mean electrostatic potential, HSE06's valence-band top lies 0.14 eV below r²SCAN+rVV10's, and its conduction-band bottom 0.13 eV above r²SCAN+rVV10's, whose gap is 0.53 eV with the supercell's settings. These values leave out spin–orbit coupling, which hardly changes the ground state's gap. Unless it is said below, a deep level stays put while those edges move, so its depth changes by that edge's shift.", "The level (+2/0) takes more than one electron at once (negative U), and there the charge +1 lies 0.13 eV higher. The level (0/−2) takes more than one electron at once (negative U), and there the charge −1 lies 0.37 eV higher.", "At a charge of −2, its 4 nearest As (at first 2.58 to 2.64 Å away) move by up to 0.5 Å outwards and 0.3 Å inwards, and two As have formed a bond of 2.50 Å. At a charge of 0, one As atom nearby moves 2.5 Å, into the empty site, and then has 3 As at 2.48 to 2.54 Å. At a charge of +2, one As atom nearby moves 2.4 Å, into the empty site, and then has 3 As at 2.48 to 2.53 Å.", "At a charge of −4 it or the atoms near it can rearrange, but the best such structure that was found misses being stable by 0.11 eV where it comes nearest: its 4 nearest As (at first 2.58 to 2.64 Å away) move by up to 0.3 Å outwards and 0.2 Å inwards.", "At a charge of +1 the defect can capture a hole from the valence-band top, which frees 0.48 eV. The atoms then move, by 2.3 amu^½ Å in mass-weighted distance, and give 0.20 eV to phonons, so the emission peaks at 0.27 eV. Of that relaxation, 0.06 eV is the correction for the cell's size, mostly for the ions' polarisation beyond it. The motion and its forces are only those within the cell. By the forces that set off that motion, the phonons' mean energy is 21 meV, and so the Huang–Rhys factor is 9.6. That makes the band 0.16 eV wide at half its height in the cold, and 0.25 eV at 300 K. The two states' parabolas cross 0.09 eV up, which is the classical barrier to capture without light. Any error in HSE06's gap passes into these energies. This capture is at the level (+2/+1), 0.48 eV above the valence-band top and 0.32 eV below the conduction-band bottom. That isn't among the levels above, since the state at a charge of +1 misses being stable by 0.13 eV where it comes nearest. In that state, with one unpaired electron and 59% of the atoms' spin on four As, one As atom nearby moves 2.5 Å, into the empty site, and then has 3 As at 2.57 Å. Stiff modes rule the phonons' mean energy, so the Huang–Rhys factor is a lower bound. In our tests in GaN, this method's emission peaks were 0.15 to 0.9 eV too low.", "At a charge of −2 or above, the vacancy's holes can bond the anions around it in many ways. So further starting structures brought those anions together, or moved one towards the empty site. The most promising new structures, if any, were also relaxed in r²SCAN+rVV10, and count where it finds them clearly lower. A still lower one isn't ruled out. That near the conduction-band bottom, and at so high a charge, (0/−2) may not lie in the gap at all, given the error of the correction for the cell's size.", "The size correction reaches 2.0 eV, so the energy at a charge of −4 is less sure. At a charge of 0 and +2 it has in effect become As on Sn's site beside a vacancy of As. No barrier to that change was calculated, so a plain vacancy may persist, with other levels. Only the nearest neighbours are listed, so longer bonds may be left out.", "The remaining notes are on the crystal's structure and ground state.", "At its size, the gap in r²SCAN+rVV10 is typically 20 to 40% too narrow, by our tests, and can be under half the real one."], "on_the_method": {"known_error": "This sort of defect wasn't checked systematically, but donors' levels deeper than 0.1 eV were 0.4 eV from measured ones on average, and anion vacancies' 0.6 eV; formation energies were 0.5 eV off for Schottky and Frenkel pairs, nearly all in halides, and a like calculation of neutral oxygen vacancies was 0.8 eV off."}}, "run_times": {"this_property": ["Our DFT code, r²SCAN single point (26 atoms, 20 k-points): 49 s on 4 vCPUs (AMD EPYC).", "Our DFT code, r²SCAN single point (26 atoms, 72 k-points): 22 s on 16 vCPUs (AMD EPYC).", "Our DFT code, r²SCAN single point with band energies, 2 runs (26 atoms, 40 k-points): 20 s (bands at 21 k-points) and 45 s (bands at 75 k-points) on 16 vCPUs (AMD EPYC).", "Our DFT code, HSE06 single point with band energies (26 atoms, 24 k-points, bands at 7 k-points): 7.2 min on 32 vCPUs (AMD EPYC).", "Our DFT code, r²SCAN single point with band energies (26 atoms, 32 k-points, bands at 4 k-points): 47 s on 4 vCPUs (AMD EPYC).", "Our DFT code, r²SCAN DFPT Γ-point phonons, permittivity and Born charges with their ground state (26 atoms, 72 k-points, further k-points of its own for the field's response): 9.7 min on 16 vCPUs (AMD EPYC).", "pydefect, finite-size charge corrections, 56 runs: 2 to 5 s each on 4 vCPUs, summing to 2.4 min.", "Its runs, timed or not, include those on the perfect crystal, and any on an element, but not those behind its hull of competing phases."]}}